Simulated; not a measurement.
{"film": "amorphous Nb₂O₅", "guest": "Cd", "method": "Plane-wave PAW DFT in our DFT code, at Γ, in fixed periodic cells with one added atom of the guest. Many starts were proposed by a learned potential, and r²SCAN found every structure here, with a cutoff of 330 eV, coarse grids and a held total spin. Energies are single points at those structures, with a free spin and the program's search for lower electronic states, in r²SCAN, r²SCAN+rVV10 and PBEsol at 570 eV, and in HSE06 and DD-PBE0 at 510 eV. (The cutoffs are smooth, and the program's warnings quote their upper ends, 10% higher.) Another method may prefer another site, spin or path than r²SCAN's. DD-PBE0 is PBE0 with 1/ε∞ of exact exchange, here 0.21. A full shell with a wide gap was tested for a magnetic state only in r²SCAN. There is no spin–orbit coupling, and no thermal or zero-point term. A cell's highest filled and lowest empty Kohn–Sham levels are given where they lie at the guest, shifted for its images, which can put them outside the gap.", "cells": "The film is modelled by 6 periodic cells, with no surface, which were chosen from 8 for a low energy and a wide gap. First the learned potential PET-MAD-S 1.6 quenched them from the melt at a median rate of about 60 K/ps, with springs to keep hot anions from pairing. r²SCAN, in an earlier build of our DFT code, then aged each by keeping whichever of over 100 local disturbances lowered it, and r²SCAN+rVV10 relaxed it to zero stress. This record uses 2 of them.", "check_against_measurements": "We found no measured energy of solution or charge level to check these against. Ten ions' bonds in silica, two silicate glasses and As₂Se₃ were a mean of 3.7% from those in X-ray absorption, and mostly too long, which missed our mark of 3%. The measured ions have compensating charges nearby, which these lack, and six are in a glass of another composition.", "known_errors": "Cells scatter by a median 0.14 eV, and in 10 trials another seed's first search moved the stablest energy by a mean of 0.15 eV (each about 6% of a typical one), and at worst by 0.65 eV. In cells four times as large, 9 energies at charge +1 moved by a mean of 0.02 eV (about 1%), 16 at +2 by 0.10 eV (2%), and 10 at higher charges by 0.25 eV (5%), and at worst by 0.53 eV. About a tenth of charged sites have a potential that is centred away from the guest, and can be further off. VASP's r²SCAN, at the same structures, differed from 21 energies of solution by a mean of 0.04 eV (1.5%). A search twice as hard found a site over 0.1 eV lower for 16 of 81 charges, and ended that much higher for 3. Real films have rarer and deeper sites, and other defects, than a few small cells do, and their density may differ.", "film_alone": {"atoms_in_a_cell": {"Nb": 30, "O": 75}, "density_g_per_cm3": 4.68, "r²SCAN_permittivity_at_Γ_as_a_median_of_three_cells": {"static": 28.26, "optical": 4.8}, "gap_at_Γ_eV": {"r²SCAN": 3.12, "r²SCAN+rVV10": 3.12, "PBEsol": 2.72, "HSE06": 4.12, "DD-PBE0": 4.53}}, "definitions": "An energy of solution is that of moving one atom from its own crystal (hcp Cd, relaxed in each semilocal method on a dense mesh), or from the vacuum, to the lowest site found in a cell. Any electrons go to or from the middle of that method's gap. A real contact sets another Fermi level, and each eV higher adds the charge × 1 eV, so a negative energy needn't mean that the metal dissolves. A charge is the whole cell's, and needn't be the guest's oxidation state. Its images are corrected by Kumagai and Oba's scheme. Charges from 0 to +2 were tried. A learned potential relaxed over 100 starts in a cell, in its voids and its bonds, and at each charge r²SCAN relaxed the lowest few and some others. In cell 1 r²SCAN also started from low sites found there for Ca, Ru and Rh. In cell 2 r²SCAN also started from low sites found there for W, Mo and Mn. The guest replaces no atom, so a slow reaction with the film could end lower. A charge has values only if r²SCAN leaves no loose electron, hole or spin in the film in at least half of the cells, though the film's own bonds may take up or give a pair of electrons. A level under 0 or over the gap lies in a band. Two of the film's atoms count as bonded up to 0.33 Å over their covalent radii's sum, unless both are Si, Ge, B or P and they share two or more N, O or C neighbours. A bond is listed as broken or made only if their distance also changes by over 0.5 Å, and a metal's contacts with metals, Si or Ge aren't listed.", "stablest_charge_at_mid-gap": {"r²SCAN": "+2", "r²SCAN+rVV10": "+2", "PBEsol": "+2", "HSE06": "+2", "DD-PBE0": "+2"}, "its_mean_energy_of_solution_eV": {"from_its_crystal": {"r²SCAN": -2.36, "r²SCAN+rVV10": -2.53, "PBEsol": -1.78}, "from_the_free_atom": {"r²SCAN": -3.43, "r²SCAN+rVV10": -3.86, "PBEsol": -2.97, "HSE06": -3.25, "DD-PBE0": -3.15}}, "methods_agree_on": {"the_sign_from_its_crystal": true, "the_sign_from_the_free_atom": true}, "by_charge": {"+2": {"mean_from_its_crystal_eV": {"r²SCAN": -2.36, "r²SCAN+rVV10": -2.53, "PBEsol": -1.78}, "mean_from_the_free_atom_eV": {"r²SCAN": -3.43, "r²SCAN+rVV10": -3.86, "PBEsol": -2.97, "HSE06": -3.25, "DD-PBE0": -3.15}, "r²SCAN_lowest_sites": {"cell 1": {"from_its_crystal_eV": -2.44, "charge_correction_in_that_eV": 0.2, "film's_bonds_changed": {"broken": {"Nb–O": 1}}, "neighbours_Å": "O 2.20, O 2.24, O 2.25, O 2.27, O 2.58", "guest's_Bader_charge_e": 1.41, "cell's_moment_μB": 0, "atoms_within_3.6_Å_of_the_guest_xyz": "O 1.13 -0.63 -1.78; O 0.44 1.95 -1.01; O -1.57 -1.40 0.80; O -0.76 0.78 1.99; O 1.57 -1.09 1.74; O -0.88 -2.43 -1.71; O 2.37 1.87 1.17; O 0.43 -3.23 0.44; Nb -2.42 -0.37 2.20; O -3.10 1.06 0.67; O 3.00 -1.52 -0.05; Nb 3.17 0.01 1.19; O 3.38 0.80 -0.65; Nb -1.77 -3.13 -0.16"}, "cell 2": {"from_its_crystal_eV": -2.28, "charge_correction_in_that_eV": 0.09, "film's_bonds_changed": {"broken": {"Nb–O": 2}, "made": {"Nb–O": 2}}, "neighbours_Å": "O 2.18, O 2.25, O 2.25, O 2.27, O 2.50", "guest's_Bader_charge_e": 1.41, "cell's_moment_μB": 0, "atoms_within_3.6_Å_of_the_guest_xyz": "O -0.80 1.44 1.43; O 0.61 -2.06 0.68; O -1.52 -0.42 -1.61; O 0.94 0.64 -1.97; O -1.34 -1.01 1.85; O -0.60 2.92 -0.73; O 1.73 2.53 1.07; Nb -0.20 -0.48 -3.30; Nb -0.14 3.25 1.24; Nb -1.41 0.51 3.15"}}}}, "charges_with_no_value": {"0": "In r²SCAN an electron lies in the film, away from the guest, in most or all of the cells.", "+1": "In r²SCAN an electron lies in the film, away from the guest, in most or all of the cells."}, "run_times": ["the guest's starting places, by geometry alone, 2 runs: 5 to 6 s each on 4 vCPUs (AMD EPYC 9755).", "relaxations with a learned potential, and not DFT, 12 runs (106 atoms): 4 to 12 s each on one shared H100.", "relaxations at each charge, in r²SCAN at the searches' cutoff, in our DFT code, 2 runs (106 atoms): 50 to 51 s each on one H100.", "relaxations at each charge, in r²SCAN at the searches' cutoff, in our DFT code, 2 runs (106 atoms): 276 to 300 s each on 4 vCPUs (AMD EPYC 9755).", "single points in r²SCAN, then r²SCAN+rVV10, then PBEsol, with the search for lower states, in our DFT code, 4 runs (105 to 106 atoms): 90 to 165 s each on 8 vCPUs (AMD EPYC, AMD EPYC 9755, Intel Xeon).", "single points in HSE06, then DD-PBE0, with the search for lower states, in our DFT code, 2 runs (105 atoms): 14 to 19 s each on one H200.", "relaxations of the film with the guest taken out, in r²SCAN at the searches' cutoff, in our DFT code, 3 runs (105 atoms): 82 to 551 s each on 4 vCPUs (AMD EPYC 9755).", "single points in HSE06, then DD-PBE0, with the search for lower states, in our DFT code, 2 runs (106 atoms): 15 to 26 s each on one H100.", "single points in r²SCAN, with the search for lower states, in our DFT code (105 atoms): 112 s on 8 vCPUs (AMD EPYC 9755).", "the free atom in r²SCAN, in our DFT code (1 atoms): 21 s on 8 vCPUs (AMD EPYC).", "the free atom in r²SCAN+rVV10, in our DFT code (1 atoms): 33 s on 8 vCPUs (AMD EPYC).", "the free atom in PBEsol, in our DFT code (1 atoms): 8 s on 8 vCPUs (AMD EPYC).", "the free atom in HSE06, in our DFT code (1 atoms): 29 s on 8 vCPUs (AMD EPYC).", "the free atom in DD-PBE0, in our DFT code (1 atoms): 45 s on 8 vCPUs (AMD EPYC 9755).", "the guest's own crystal, relaxed in r²SCAN, in our DFT code (2 atoms): 21 s on 8 vCPUs (AMD EPYC).", "the guest's own crystal, relaxed in r²SCAN+rVV10, in our DFT code (2 atoms): 26 s on 8 vCPUs (AMD EPYC).", "the guest's own crystal, relaxed in PBEsol, in our DFT code (2 atoms): 16 s on 8 vCPUs (AMD EPYC)."]}